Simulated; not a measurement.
{"formula": "MgFeRuP2", "space_group": "I-4m2", "property": "magnetocrystalline anisotropy and orbital moments", "method": {"name": "r²SCAN with spin–orbit coupling, in the projected form, by second variation, summed by tetrahedra", "program": "dft", "known_error": "On 20 ferromagnetic metals in our tests, given their measured structures and orders, it had the measured easy direction for 16 and the anisotropy constant within a factor of two for 10, but another order can reverse its sign. r²SCAN has no unique form for spins that can tilt. On 60 random magnets with small cells, in the DFT code but with smearing, older PAW data and coarser k-meshes, the spin–orbit part in its multicollinear form, which we trust less, differed from the projected form's by a median of 21%, and had the other sign for 6. In the projected form, second variation came within 10% of self-consistent runs for 56 of the 58 of those that had both."}, "notes": ["In the calculated order, spins are opposed in half of the Fe–Fe pairs at 3.92 Å and in half at 5.32 Å. The real crystal's pattern can be another.", "The anisotropy is for 0 K, and includes the dipolar energy. We haven't tested the orbital moments against measurements.", "The remaining notes are on the crystal's structure and ground state.", "r²SCAN puts the magnetic metals Cr, Fe and Co too low in energy beside many of their compounds, so one that has been made can seem unstable, most of all where that element is among its competing phases.", "r²SCAN can give a metal moments that are too large, or that the real one lacks, and can choose the wrong order."], "structure": {"cell": {"a": 3.918, "c": 9.083}, "sites": [["Mg", "2a", 0, 0, 0], ["Fe", "2c", 0, 0.5, 0.25], ["Ru", "2d", 0, 0.5, 0.75], ["P", "4e", 0, 0, 0.3764]], "relaxed_in": "r²SCAN", "starting_structure": "a calculated one from the Alexandria database"}, "values": {"anisotropy_constant_MJ_per_m3": -0.47, "anisotropy_energy_meV_per_magnetic_atom": -0.21, "easy_plane_at_right_angles_to": "[103]", "direction_is_clear_of_the_k_point_error": true, "orbital_moments_μB": {"spins along [103]": {"Fe": 0.013}, "spins along b": {"Fe": 0.045}}}, "ground_state": {"method": "r²SCAN", "program": "dft", "energy_above_hull_meV_per_atom": 78, "magnetic_order": "antiferromagnetic"}, "notes_on_the_results": {"notes": ["Spin–orbit coupling is added to the collinear state by second variation. In r²SCAN the spin moments within atomic spheres are Fe ±1.22; P ±0.03 and 0.00 μB.", "The spins lie in the plane at right angles to [103]. Along [103] they cost 0.205 meV per magnetic atom more, so K = −0.47 MJ/m³, to within about 0.03 from the k-points and how they are summed. The order has less symmetry than the crystal, and this is for the domain whose spins are reversed by the shortest step along a and kept by that along b.", "In meV per magnetic atom, the energy along b less that along [103] is made of −0.215 from spin–orbit coupling in second variation with smearing, +0.012 from removing the smearing and −0.003 from the dipolar fields between the atoms (without a sample's shape). Half the change in each element's spin–orbit energy is Mg −0.001, Fe −0.207, Ru +0.000, P −0.004. That splits what two elements cause together equally between them, and would add up to the first part if second order were exact.", "Orbital moments are means over a site's atoms, projected on orthogonalised (Löwdin) atomic orbitals, in second variation, and positive where parallel to the atom's spin.", "The dipolar part is summed over the spin density of the run without spin–orbit coupling. It leaves out each atom's field on itself, taking an atom to be all the points that lie nearest to it.", "In its projected form, r²SCAN sees the spin density only along the direction that is being tested, so a tilt of the spins away from that direction has no exchange field.", "The finest k-mesh has 2,304 points. The directions' energies are summed on it by tetrahedra, which have no smearing but converge more slowly with the k-mesh. The density, the spin and orbital moments and the elements' shares have a Gaussian smearing of 0.1 eV. The PAW data and the cutoff, of 561 eV, are the defaults of the DFT code."]}, "run_times": {"this_property": ["r²SCAN single point (10 atoms, 288 k-points, spin-polarised): 48 s on 4 vCPUs (Intel Xeon).", "NumPy and SciPy, dipolar sum over the spin density: 5 s on 4 vCPUs (Intel Xeon).", "r²SCAN single point with force-theorem magnetic anisotropy, continued from the converged state (10 atoms, 288 k-points, 2,304-point k-mesh for the non-self-consistent bands, spin-polarised): 13 min on 4 vCPUs (Intel Xeon).", "Together these used 56 vCPU-minutes."]}}